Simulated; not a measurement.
{"formula": "CsLaMnTe3", "space_group": "Cmcm", "property": "magnetic ground state among collinear orders", "method": {"name": "r²SCAN+rVV10", "program": "dft", "known_error": "On insulators without a U in our tests, it told rightly whether a magnet has a net moment or is an antiferromagnet in 124 of 135, missed measured ordered moments by 0.4 μB on average, and gave an order to 9 of 22 that really have none. Its competing phases and elements may have used any of our builds. Put on one zero, their energies agreed within 0.13 meV per atom in nine of ten, but about one magnetic run in fifty ended in another state."}, "notes": ["The moments are spins alone, and a site's is that within a sphere whose radius is about 0.4 of its atom's shortest bond.", "The values with spin–orbit coupling rest on a further run, with no atom moved and the spins started along c. All the others leave it out.", "Without a U, the gap in r²SCAN+rVV10 of a compound with moments on an open d shell can be several times too narrow.", "With spin–orbit coupling a gap in r²SCAN+rVV10 is usually too narrow, so it needn't be nearer the real one than the gap without."], "caution": "Some of these results are doubtful; see the notes after them.", "structure": {"cell": {"a": 4.607, "b": 16.521, "c": 12.246}, "sites": [["Cs", "4c", 0, 0.2582, 0.25], ["La", "4a", 0, 0, 0], ["Mn", "4c", 0, 0.5402, 0.25], ["Te", "4c", 0, 0.943, 0.25], ["Te", "8f", 0, 0.3718, 0.5636]], "relaxed_in": "r²SCAN+rVV10", "starting_structure": "a calculated one from the Open Quantum Materials Database"}, "values": {"magnetic_order": "antiferromagnetic", "kind_of_order_is_decided_in_this_method": true, "net_moment_μB_per_formula_unit": 0.0, "site_moments_μB": {"Mn": [4.31, -4.31]}, "with_spin_orbit": {"sizes_of_spin_moments_μB": {"Mn": 4.31}}, "without_it_on_the_same_k_points": {"sizes_of_spin_moments_μB": {"Mn": 4.31}}, "list_of_orders": [{"order": "the ground state's order (spins opposed in all of the Mn–Mn pairs at 4.62 Å, none at 6.27 Å and half at 8.58 Å)", "energy_meV_per_magnetic_atom": -36}, {"order": "spins opposed in all of the Mn–Mn pairs at 4.62 Å, half at 6.27 Å and half at 8.58 Å", "energy_meV_per_magnetic_atom": -31}, {"order": "spins opposed in all of the Mn–Mn pairs at 4.62 Å, all at 6.27 Å and half at 8.58 Å", "energy_meV_per_magnetic_atom": -25}, {"order": "spins opposed in none of the Mn–Mn pairs at 4.62 Å, all at 6.27 Å and none at 8.58 Å", "energy_meV_per_magnetic_atom": -19.0}, {"order": "parallel spins", "energy_meV_per_magnetic_atom": 0}]}, "ground_state": {"method": "r²SCAN+rVV10", "program": "dft", "energy_above_hull_meV_per_atom": 11}, "notes_on_the_results": {"notes": ["By their coarse meshes of k-points, the list's energies can be several meV off.", "Spins are opposed in all of the Mn–Mn pairs at 4.61 Å and in none at 6.27 Å. The spins form alternating (110) layers, 4.4 Å apart.", "This is the lowest state found from nine collinear starts. The list's distances and energies, per Mn, are from rougher runs with fewer k-points, on the structure relaxed from parallel spins. With the two compared states relaxed and with the full k-points, this state lies 36 meV per Mn below parallel spins. The list leaves out further states, from −18.3 up.", "The ground state's band edges weren't searched for again with spin–orbit coupling, so its gap with that may be too wide."]}}